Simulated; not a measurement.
{"title": "On fluorinated monoclinic ZrO₂(-111), with 18.0 F per nm², one Zr atom takes 3 OH in exchange for the surface's halide", "sort": "ligand exchange", "process": "A model of a step in thermal atomic layer etching. Materials and reagents are varied systematically, so this pair needn't be a known or workable etch.", "surface": "fluorinated monoclinic ZrO₂(-111), with 18.0 F per nm². The reacting atom is one of the top Zr atoms, chosen for its bonds to F. As prepared it has 5 F and 3 O as neighbours, of which 1 F is terminal. But the starting surface here is a rebuilt form that a search found, 0.85 eV below the prepared one in r²SCAN+rVV10, in which the Zr atom has already come out onto the surface, 6.4 Å from its site, and has 6 F as neighbours. An O and an F have also traded sites 8 Å from that atom, which gives 0.2 eV of that gain.", "notation": "Each energy is that of its equation's right side less the left, so it's negative where energy is released. What isn't in square brackets is a gas.", "series": [{"series": "On fluorides and fluorinated surfaces, a metal atom takes 3 OH in exchange for the surface's halide", "what_changes": "the surface", "here": "fluorinated monoclinic ZrO₂(-111), with 18.0 F per nm²"}, {"series": "On fluorinated monoclinic ZrO₂(-111), with 18.0 F per nm², one Zr atom takes 3 of an anionic ligand in exchange for the surface's halide", "what_changes": "the ligand", "here": "OH"}, {"series": "On fluorinated monoclinic ZrO₂(-111), with 18.0 F per nm², one Zr atom takes one OH after another", "what_changes": "their number", "here": 3}], "method": {"slab": "The slab was cut from the bulk crystal, with 3 trilayers, of which the lowest is held. Some of the top layer's O were each exchanged for two F, at places that were sought with the learned potential PET-MAD and ranked in r²SCAN+rVV10. That layer is an oxyfluoride, with about a quarter of the F below the surface. Its back has the same ending, which is held too. For this record DFT relaxed all but the 48 held atoms of the slab's 132 (Zr₃₆O₄₈F₄₈), in a periodic cell of 11.97 by 12.18 Å at 114° (1.33 nm²) that is 30 Å high.", "dft": "Plane-wave PAW DFT in our DFT code, with a cutoff of 570 eV (around which the plane waves fade out), the Γ point alone, Gaussian smearing of 0.02 eV and a dipole correction. Each gas is one molecule in a box, at the same cutoff. Structures were converged on r²SCAN+rVV10's own forces, to 0.03 eV/Å unless a doubt says otherwise, by our optimiser, in which a learned potential only chooses the next point. Each energy is then a single point with a search for lower electronic states, magnetic ones included. The values in HSE06-D3(BJ), rev-vdW-DF2, RPBE and ωB97M-V are such single points on r²SCAN+rVV10's structures, and not those methods' own minima or saddles. RPBE has no dispersion term, so can put a state that dispersion binds, as it does a large adsorbed molecule, far too high.", "search": "Each changed surface was searched with the potential PET-MAD-S 1.6, learned from r²SCAN without spin, with D3(BJ) added, in 432 to 768 relaxations from random starts, short hot dynamics, ligands placed anew and hops of anions. Only forms in which every ligand is whole and bonded to the reacting atom, and no other metal atom has moved by over 1.6 Å, were counted. Those counts include a deeper search, from new starts and with more moves of anions, for the starting surface, the surface with 2 OH on its Zr atom and 2 F fewer, the surface with 3 OH on its Zr atom and 3 F fewer and the surface without its Zr atom and 4 F. The prepared surface stays the start unless DFT puts another form over 0.1 eV lower. A further search began from a form of the state before that DFT had relaxed. The vacancy was also searched without the limit on moves, which found nothing over 0.1 eV below the given form. More starts were then made from these states' forms and their relatives' (with other ligands, or more or fewer, on this slab or a like one), and most were first relaxed and ranked with a second learned potential. Such a start led DFT to the given form of [the starting surface], [the surface with 2 OH on its Zr atom and 2 F fewer], [the surface with 3 OH on its Zr atom and 3 F fewer] and [the surface without its Zr atom and 4 F]. This record's counts and times leave out that ranking, and the starts that weren't kept. Molecules' shapes and spins were searched with the learned potential OrbMol-v2. DFT relaxed the lowest one or few of each, and its own lowest is given. A lower form may exist."}, "known_errors": ["This sort missed our check against the temperatures at which chlorosilanes and TiCl₄ begin to etch fluoride powders, which tests only an order. Over 17 cases, the energy of an atom's whole removal from one flat face in r²SCAN+rVV10 put 28 of 38 like pairs (74%) in the measured order, where the mark was 75% and chance gives 50%. Those cases rest on seven slabs, and no other ligand or sort of surface was tested.", "A search with twice the effort and another seed led DFT to a form of one of the changed surfaces over 0.1 eV lower in 11 of 46 repeated cases (by up to 1.33 eV). Those repeats were made without any deeper search. On halides, slabs with 1.5 to 2.1 times the atoms changed 12 cases' energies by 0.076 eV on average (2.1% of their mean size), and by at most 0.22. VASP, on the same structures and where it found the same total moments, changed 26 cases' energies by 0.035 eV on average (1.3% of their mean size), and by at most 0.18. A finer k-mesh changed 24 cases' energies by 0.007 eV on average (0.2% of their mean size), and by at most 0.08.", "With two or more ligands on the atom, one search alone can miss a far lower form. ", "Molecules and crystals passed our check of the changes between like cases, against measured or tabulated enthalpies, which include the vibrations that these energies lack. r²SCAN+rVV10's mean errors, with their shares of the enthalpies' mean size, were 0.17 eV (5%) for 19 sublimations of halides, 0.10 eV (9%) for 13 gaseous dimers and adducts, 0.31 eV (33%) for 9 gas reactions that each exchange two to four F for Cl (half of it from InF₃ alone) and 0.33 eV (35%) for 4 reactions that form gaseous acetylacetonates. In the first two groups its values mostly lie above the enthalpies. On r²SCAN+rVV10's structures the four shares were 4, 8, 50 and 52% in HSE06-D3(BJ); 11, 10, 39 and 46% in rev-vdW-DF2; 43, 42, 41 and 53% in RPBE; 4, 5, 35 and 24% in ωB97M-V.", "Energies are electronic ones, extrapolated to no smearing, with no zero-point, thermal or entropy terms and no spin–orbit coupling. They hold for this slab and coverage, and the slab's size wasn't varied for this case.", "These are differences between minima. No barrier was calculated, nor any decomposition of the ligands, and each gas is the one written molecule, though some would condense or form larger ones."], "doubts": ["Some of these results are doubtful; see the notes after them."], "values": [{"quantity": "energy to take up the last ligand from its acid", "definition": "[the surface with 2 OH on its Zr atom and 2 F fewer] + H₂O → [the surface with 3 OH on its Zr atom and 3 F fewer] + HF", "eV": {"r²SCAN+rVV10": 0.18, "HSE06-D3(BJ)": 0.1, "rev-vdW-DF2": 0.16, "RPBE": 0.35, "ωB97M-V": 0.12}, "agreement": "The 4 methods with dispersion agree on the sign, and span 0.08 eV, or 44% of r²SCAN+rVV10's value. RPBE, without dispersion, has the same sign as r²SCAN+rVV10."}, {"quantity": "energy for the atom to leave with its ligands", "definition": "[the surface with 3 OH on its Zr atom and 3 F fewer] → [the surface without its Zr atom and 4 F] + ZrF(OH)₃", "eV": {"r²SCAN+rVV10": 4.0, "HSE06-D3(BJ)": 3.64, "rev-vdW-DF2": 2.93, "RPBE": -0.34, "ωB97M-V": 4.04}, "agreement": "The 4 methods with dispersion agree on the sign, and span 1.11 eV, or 28% of r²SCAN+rVV10's value. RPBE, without dispersion, has the opposite sign to r²SCAN+rVV10."}, {"quantity": "energy for the atom to leave as its plain halide", "definition": "[the starting surface] → [the surface without its Zr atom and 4 F] + ZrF₄", "eV": {"r²SCAN+rVV10": 2.66, "HSE06-D3(BJ)": 2.46, "rev-vdW-DF2": 2.09, "RPBE": 0.89, "ωB97M-V": 2.71}, "agreement": "The 4 methods with dispersion agree on the sign, and span 0.62 eV, or 23% of r²SCAN+rVV10's value. RPBE, without dispersion, has the same sign as r²SCAN+rVV10."}, {"quantity": "energy of the whole removal from this site", "definition": "[the starting surface] + 3 H₂O → [the surface without its Zr atom and 4 F] + ZrF(OH)₃ + 3 HF", "eV": {"r²SCAN+rVV10": 4.37, "HSE06-D3(BJ)": 4.05, "rev-vdW-DF2": 3.74, "RPBE": 2.69, "ωB97M-V": 4.3}, "agreement": "The 4 methods with dispersion agree on the sign, and span 0.63 eV, or 14% of r²SCAN+rVV10's value. RPBE, without dispersion, has the same sign as r²SCAN+rVV10."}], "notes": ["With 2 OH, 1 of the surface's own O has changed site. That state's energy includes this, on which the methods can differ much.", "With 2 OH, the Zr atom has sunk back towards the slab, which undoes part of the rebuilding.", "With 3 OH, 1 of the surface's own O has changed site. That state's energy includes this, on which the methods can differ much.", "With 3 OH, the Zr atom has sunk back towards the slab, which undoes part of the rebuilding."], "states": {"about": "All of these are r²SCAN+rVV10's, unless a key names another method. An atom's number is its place in the cell, and a bonded neighbour is any atom within about 1.3 times the sum of the covalent radii. A slab's gap and edges are those of the whole thin slab at its k-points, surface states and underside included, so they aren't the material's own. Where a molecule has no bound empty level, its LUMO is a state of its box. The dipole is the whole cell's, and is positive where its positive end is on top. Numbers differ from state to state. Positions are those of the reacting atom, its ligands and their bonded neighbours, or of the atoms around a vacancy, with the vacuum along +z.", "each": [{"state": "the starting surface", "formula": "Zr₃₆O₄₈F₄₈", "other_starts_relaxed_by_dft_lie_higher_by_eV": [0.19, 0.33, 0.33, 0.37, 0.37, 0.43, 0.43, 0.85], "bonded_neighbours_Å": {"Zr112": "F128 1.89, F131 1.89, F95 1.90, F124 2.22, F130 2.22, F127 2.24"}, "bonds_that_tie_it_to_the_surface_Å": {"Zr112": [2.22, 2.22, 2.24]}, "bader_charges_e": {"Zr112": 2.82}, "gap_eV": {"r²SCAN+rVV10": 4.6, "HSE06-D3(BJ)": 5.74}, "band_edges_from_the_vacuum_eV": {"r²SCAN+rVV10": {"highest_filled": -9.79, "lowest_empty": -5.18}, "HSE06-D3(BJ)": {"highest_filled": -10.65, "lowest_empty": -4.91}}, "dipole_e_Å": -0.2, "positions_Å": "F95 0.27 -3.77 18.82; Zr112 -0.48 -2.16 18.16; F124 -1.20 -0.70 16.65; F127 0.88 -2.41 16.40; F128 -1.99 -1.82 19.26; F130 -1.85 -3.40 16.92; F131 0.73 -0.84 18.77"}, {"state": "the surface with 2 OH on its Zr atom and 2 F fewer", "formula": "Zr₃₆H₂O₅₀F₄₆", "other_starts_relaxed_by_dft_lie_higher_by_eV": [0.27, 0.35, 0.35, 0.36, 0.43, 0.77, 0.77, 0.86, 0.86], "bonded_neighbours_Å": {"Zr111": "F129 1.91, F101 2.19, F119 2.19, F116 2.41, O108 2.04, O131 2.17, O88 2.23, O133 2.33"}, "bonds_that_tie_it_to_the_surface_Å": {"Zr111": [2.04, 2.19, 2.19, 2.23, 2.41]}, "ligands'_bonds_to_metal_atoms_Å": ["OH: O131–Zr98 2.09, O131–Zr111 2.17", "OH: O133–Zr97 2.27, O133–Zr104 2.13, O133–Zr111 2.33"], "rise_from_its_starting_place_Å": -2.83, "bader_charges_e": {"Zr111": 2.78, "O131": -1.27, "O133": -1.3, "sum over the ligands": -1.28}, "gap_eV": {"r²SCAN+rVV10": 4.55, "HSE06-D3(BJ)": 5.7}, "dipole_e_Å": 0.02}, {"state": "the surface with 3 OH on its Zr atom and 3 F fewer", "formula": "Zr₃₆H₃O₅₁F₄₅", "other_starts_relaxed_by_dft_lie_higher_by_eV": [0.41, 0.41, 0.41, 0.41, 0.43, 0.77, 0.77, 1.07, 1.07], "bonded_neighbours_Å": {"Zr111": "F128 1.92, F101 2.20, F116 2.41, O108 2.03, O130 2.17, O88 2.21, O134 2.26, O132 2.33"}, "bonds_that_tie_it_to_the_surface_Å": {"Zr111": [2.03, 2.2, 2.21, 2.41]}, "ligands'_bonds_to_metal_atoms_Å": ["OH: O130–Zr98 2.09, O130–Zr111 2.17", "OH: O132–Zr97 2.29, O132–Zr104 2.10, O132–Zr111 2.33", "OH: O134–Zr97 2.56, O134–Zr106 2.16, O134–Zr111 2.26"], "rise_from_its_starting_place_Å": -2.83, "bader_charges_e": {"Zr111": 2.77, "O130": -1.27, "O132": -1.3, "O134": -1.27, "sum over the ligands": -1.93}, "gap_eV": {"r²SCAN+rVV10": 4.52, "HSE06-D3(BJ)": 5.67}, "band_edges_from_the_vacuum_eV": {"r²SCAN+rVV10": {"highest_filled": -9.09, "lowest_empty": -4.56}, "HSE06-D3(BJ)": {"highest_filled": -9.96, "lowest_empty": -4.3}}, "dipole_e_Å": 0.24, "positions_Å": "O88 -2.95 3.81 13.68; Zr97 -4.22 5.44 14.23; Zr98 1.52 1.72 14.25; F101 -0.14 5.00 14.38; Zr104 -1.19 7.16 14.56; Zr106 -4.33 2.10 14.63; O108 -2.25 1.71 14.97; Zr111 -1.50 3.56 15.33; F116 -0.30 2.71 13.42; F128 -1.32 3.93 17.21; O130 0.34 2.51 15.79; H131 0.63 2.65 16.70; O132 -2.36 5.72 15.55; H133 -2.53 5.79 16.50; O134 -3.67 3.65 15.98; H135 -3.93 3.51 16.90"}, {"state": "H₂O", "formula": "H₂O", "bonded_neighbours_Å": {"H1": "O2 0.96"}, "bader_charges_e": {"H1": 0.57, "O2": -1.14}}, {"state": "HF", "formula": "HF", "bonded_neighbours_Å": {"H1": "F2 0.92"}, "bader_charges_e": {"H1": 0.72, "F2": -0.72}}, {"state": "the surface without its Zr atom and 4 F", "formula": "Zr₃₅O₄₈F₄₄", "other_starts_relaxed_by_dft_lie_higher_by_eV": [0.06, 0.09, 0.1, 0.12, 0.15, 1.17, 1.21, 1.3, 1.33, 1.37], "bonded_neighbours_Å": {"F123": "Zr105 1.89", "F126": "Zr111 1.89", "F121": "Zr102 1.89", "Zr105": "F123 1.89, F99 2.23, O92 2.12, O109 2.15, O89 2.19, O86 2.23, O79 2.25", "F124": "Zr106 1.90", "Zr112": "F127 1.88, F117 2.12, F100 2.24, F114 2.41, O85 2.06, O109 2.15, O89 2.16", "Zr106": "F124 1.90, F119 2.19, O88 2.11, O108 2.13, O85 2.16, O91 2.25, O80 2.30"}, "gap_eV": {"r²SCAN+rVV10": 4.55, "HSE06-D3(BJ)": 5.69}, "dipole_e_Å": 0.01, "positions_Å": "Zr105 8.45 9.46 14.56; Zr106 14.61 13.20 14.60; Zr112 11.37 10.92 15.24; F121 5.50 10.90 16.69; F123 8.24 9.57 16.44; F124 14.81 12.93 16.47; F126 4.81 7.33 17.01"}, {"state": "ZrF(OH)₃", "formula": "ZrH₃O₃F", "bonded_neighbours_Å": {"Zr1": "F2 1.92, O5 1.93, O3 1.93, O7 1.93"}, "bader_charges_e": {"Zr1": 2.69, "F2": -0.72, "O3": -1.27, "O5": -1.27, "O7": -1.27}, "homo_lumo_gap_eV": {"r²SCAN+rVV10": 7.19, "HSE06-D3(BJ)": 7.85}, "positions_Å": "Zr1 8.30 8.00 8.57; F2 9.92 6.99 8.33; O3 6.83 6.76 8.73; H4 6.07 6.36 9.16; O5 8.47 9.07 10.17; H6 8.46 9.86 10.69; O7 8.05 9.13 7.02; H8 7.58 9.46 6.26"}, {"state": "ZrF₄", "formula": "ZrF₄", "bonded_neighbours_Å": {"Zr1": "F5 1.90, F3 1.90, F2 1.90, F4 1.90"}, "bader_charges_e": {"Zr1": 2.75, "F5": -0.69}}]}, "notes_on_the_results": {"doubts": ["In the surface with 2 OH on its Zr atom and 2 F fewer, 3 atoms that lay over 6 Å from the site have moved by over 0.9 Å, so its energy includes a wider rearrangement, and may depend on the cell.", "In the surface with 3 OH on its Zr atom and 3 F fewer, 3 atoms that lay over 6 Å from the site have moved by over 0.9 Å, so its energy includes a wider rearrangement, and may depend on the cell."]}, "run_times": ["r²SCAN+rVV10 relaxation in our DFT code, with the learned potential PET-MAD choosing the steps, 59 runs (127 to 135 atoms): 41 to 286 s each on 16 vCPUs (AMD EPYC, AMD EPYC 9755, Intel Xeon, Intel Xeon 6975P-C).", "r²SCAN+rVV10 single point in our DFT code, with a search for lower electronic states, 59 runs (127 to 135 atoms): 79 to 359 s each on 16 vCPUs (AMD EPYC, AMD EPYC 9755, Intel Xeon, Intel Xeon 6975P-C).", "search for low forms with the learned potential PET-MAD and D3(BJ), 15 runs (127 to 135 atoms): 769 to 5,855 s each on 16 vCPUs (AMD EPYC, Intel Xeon).", "search for low forms with the learned potential PET-MAD and D3(BJ), 2 runs (132 atoms): 2,909 to 4,368 s each on 32 vCPUs (AMD EPYC, Intel Xeon).", "rev-vdW-DF2 single point in our DFT code, with a search for lower electronic states, 5 runs (127 to 135 atoms): 92 to 159 s each on 16 vCPUs (AMD EPYC 9755).", "RPBE single point in our DFT code, with a search for lower electronic states, 5 runs (127 to 135 atoms): 79 to 99 s each on 16 vCPUs (AMD EPYC 9755).", "HSE06-D3(BJ) single point in our DFT code, with a search for lower electronic states, 5 runs (127 to 135 atoms): 18 to 21 s each on one H100.", "ωB97M-V single point in our DFT code, with a search for lower electronic states, 5 runs (127 to 135 atoms): 46 to 69 s each on one H100.", "search for a molecule's low forms with the learned potential OrbMol-v2, 4 runs (2 to 8 atoms): 8 to 25 s each on 8 vCPUs (AMD EPYC, Intel Xeon).", "r²SCAN+rVV10 relaxation of a molecule in our DFT code, with the learned potential OrbMol-v2 choosing the steps, 4 runs (2 to 8 atoms): 12 to 70 s each on 16 vCPUs (AMD EPYC, Intel Xeon).", "r²SCAN+rVV10 single point of a molecule in our DFT code, with a search for lower electronic states, 4 runs (2 to 8 atoms): 32 to 118 s each on 8 vCPUs (AMD EPYC, Intel Xeon).", "rev-vdW-DF2 single point of a molecule in our DFT code, with a search for lower electronic states, 4 runs (2 to 8 atoms): 18 to 36 s each on 8 vCPUs (AMD EPYC).", "RPBE single point of a molecule in our DFT code, with a search for lower electronic states, 4 runs (2 to 8 atoms): 9 to 22 s each on 8 vCPUs (AMD EPYC).", "HSE06-D3(BJ) single point of a molecule in our DFT code, with a search for lower electronic states, 2 runs (2 to 3 atoms): 19 to 20 s each on 8 vCPUs (AMD EPYC).", "ωB97M-V single point of a molecule in our DFT code, with a search for lower electronic states, 2 runs (2 to 3 atoms): 66 s each on 8 vCPUs (AMD EPYC).", "HSE06-D3(BJ) single point of a molecule in our DFT code, with a search for lower electronic states (8 atoms): 9 s on one H100.", "ωB97M-V single point of a molecule in our DFT code, with a search for lower electronic states (8 atoms): 95 s on 16 vCPUs (AMD EPYC).", "HSE06-D3(BJ) single point of a molecule in our DFT code, with a search for lower electronic states (5 atoms): 12 s on one H200.", "ωB97M-V single point of a molecule in our DFT code, with a search for lower electronic states (5 atoms): 14 s on one H200."]}